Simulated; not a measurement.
{"formula": "C9H8BrN3O", "space_group": "P-1", "property": "refractive index and optical absorption", "method": {"name": "r²SCAN+rVV10 by independent particles, moved to HSE06's gap, without excitons, local fields, phonons or spin–orbit coupling", "program": "dft", "known_error": "In our tests on three crystals of molecules or rare-gas atoms the refractive index was 6 to 9% too high, partly because their relaxed cells are denser than the measured ones."}, "notes": ["Local fields, which are strong in a molecule or a molecular ion, would lower the index most along its bonds, and can halve the birefringence, though they hardly changed a carbonate's.", "The onsets rest on HSE06's gap, which is too narrow in such crystals, and leave out excitons, which lower a real edge and so take back much of that error, or reverse it. In our two tests, that gap lay 0.3 and 0.4 eV above the measured edge of absorption.", "Coordinates of k are in the reciprocal axes of the conventional cell.", "The remaining notes are on the crystal's structure and ground state.", "In a crystal of molecules, the gap in r²SCAN+rVV10 was typically 35 to 45% narrower than by G₀W₀ in our tests."], "values": {"refractive_index_at_long_wavelengths": 1.83, "electronic_permittivity": 3.36, "refractive_index_at_589_nm": 1.89, "refractive_index_at_589_nm_by_polarisation": {"at 28° from a": 1.56, "at 14° from b": 1.82, "at 21° from c": 2.23}, "birefringence_at_long_wavelengths": 0.593, "birefringence_at_589_nm": 0.677, "abbe_number": 19, "onset_of_direct_absorption_at_1_per_μm_eV": 4.29, "onset_above_band_gap_eV": 0.11, "onset_of_direct_absorption_at_10_per_μm_eV": 4.33, "direct_absorption_at_589_nm_per_μm": 0, "efficiency_of_an_ideal_solar_cell_0.5_μm_thick_by_direct_absorption_percent": 0.0}, "structure": {"cell": {"a": 3.827, "b": 8.692, "c": 13.866, "alpha": 94.4, "beta": 96.48, "gamma": 96.09}, "sites": [["C", "2i", 0.0172, 0.3413, 0.234], ["C", "2i", 0.0013, 0.8085, 0.735], ["C", "2i", 0.0937, 0.0702, 0.2048], ["C", "2i", 0.1193, 0.3692, 0.1434], ["C", "2i", 0.1311, 0.8452, 0.6418], ["C", "2i", 0.201, 0.0967, 0.1149], ["C", "2i", 0.1946, 0.7142, 0.5701], ["C", "2i", 0.2081, 0.2458, 0.0848], ["C", "2i", 0.3258, 0.7775, 0.4804], ["H", "2i", 0.0492, 0.3658, 0.4492], ["H", "2i", 0.055, 0.563, 0.7206], ["H", "2i", 0.0795, 0.9544, 0.2291], ["H", "2i", 0.1244, 0.4841, 0.1182], ["H", "2i", 0.1345, 0.8454, 0.4439], ["H", "2i", 0.2763, 0.0027, 0.0687], ["H", "2i", 0.3862, 0.6446, 0.6053], ["H", "2i", 0.4281, 0.145, 0.5007], ["O", "2i", 0.1871, 0.9801, 0.6227], ["N", "2i", 0.3835, 0.6442, 0.4129], ["N", "2i", 0.3863, 0.3112, 0.7342], ["N", "2i", 0.5032, 0.6765, 0.3379], ["Br", "2i", 0.3327, 0.2797, 0.9593]], "relaxed_in": "r²SCAN+rVV10", "starting_structure": "a measured one from the Crystallography Open Database"}, "ground_state": {"method": "r²SCAN+rVV10", "program": "dft", "energy_above_hull_meV_per_atom": 375, "magnetic_order": "none"}, "notes_on_the_results": {"notes": ["Every transition is moved up by 0.84 eV, which makes the least direct gap 4.26 eV, as in HSE06. The band gap in HSE06 is 4.18 eV, and without phonons nothing is absorbed between the two.", "The transition across r²SCAN+rVV10's least direct gap, at the zone-boundary point k = (0.5, 0, 0), is forbidden or nearly so: its Kane energy 2|p|²/m is under 0.01 eV. The first transition at that point whose mean Kane energy is 1 eV or more lies 0.06 eV higher. But absorption is strong just above that gap, so the transition across the least direct gap doesn't describe the edge.", "The polarisations' onsets lie close together: their spread, from where one reaches 1 per μm to where all do, is 0.07 eV.", "Up to 11 eV, the mean ε₂, smoothed by 0.1 eV, has peaks of 6.9 at 4.4 eV, 4.6 at 6.6 eV and 2.7 at 9.7 eV.", "The remaining notes are on the crystal's structure and ground state.", "Its volume ends 5% smaller than in the measured structure from which it began. The calculation leaves out thermal and zero-point expansion."]}, "run_times": {"this_property": ["HSE06 single point with band energies (44 atoms, 12 k-points, bands at 7 k-points): 25 s on 16 vCPUs (Intel Xeon).", "r²SCAN+rVV10 single point with independent-particle optics (44 atoms, 42 k-points, 181 bands, k·p interpolation between the k-points): 31 s on 16 vCPUs (AMD EPYC).", "r²SCAN+rVV10 single point with independent-particle optics (44 atoms, 42 k-points, 1 k-point for the optics, 63 empty bands): 23 s on 16 vCPUs (AMD EPYC).", "Together these used 21 vCPU-minutes."]}}